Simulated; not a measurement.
{"formula": "Rb2KPuF6", "space_group": "P2_1/c", "property": "Bader charges", "method": {"name": "r²SCAN+U (U = 1 eV on Pu), with Bader's analysis of the density", "program": "our DFT code", "known_error": "In our tests on over 100 crystals, our DFT code's and VASP's mean charges of an element differed by 0.01 e in the median, and by about 0.3 e at most, in perchlorates, where our DFT code's match a calculation with all the electrons."}, "notes": ["A Bader charge is not an oxidation state: in a salt it's usually smaller, and in an alloy it also counts how the atoms share the space.", "Our own script averages the atoms' charges, and gives any maximum of the density on a bond between two like atoms of a non-metal or metalloid to those atoms.", "The values leave out spin–orbit coupling.", "The remaining notes are on the crystal's structure and ground state.", "With spin–orbit coupling a gap in r²SCAN+U is usually too narrow, so it needn't be nearer the real one than the gap without.", "r²SCAN+U can choose the wrong magnetic order, or give one to a crystal that really has none."], "caution": "The crystal's structure or ground state is in some doubt; see the notes after the results.", "values": {"mean_charges_e": {"Rb": 0.91, "K": 0.89, "Pu": 2.27, "F": -0.83}, "mean_basin_volumes_Å3": {"Rb": 27.3, "K": 19.5, "Pu": 19.1, "F": 18.8}}, "structure": {"cell": {"a": 6.597, "b": 6.781, "c": 11.255, "beta": 124.24}, "sites": [["Rb", "4e", 0.2261, 0.0499, 0.7455], ["K", "2a", 0, 0, 0], ["Pu", "2d", 0.5, 0, 0.5], ["F", "4e", 0.1691, 0.1919, 0.4477], ["F", "4e", 0.2487, 0.7323, 0.4361], ["F", "4e", 0.3739, 0.0489, 0.2677]], "relaxed_in": "r²SCAN+U (U = 1 eV on Pu)", "starting_structure": "a calculated one from the Alexandria database"}, "ground_state": {"method": "r²SCAN+U", "program": "our DFT code", "energy_above_hull_meV_per_atom": 30, "magnetic_order": "ferromagnetic", "kind_of_order_is_decided_in_this_method": false}, "notes_on_the_results": {"notes": ["The remaining notes are on the crystal's structure and ground state.", "The ground state's moments on plutonium are the spins alone, without the orbital moments that spin–orbit coupling brings. The real moments on plutonium, and their order, may be quite different, or they may vanish.", "The magnetic order is undecided, since the lowest states are too close to rank with confidence."]}, "run_times": {"this_property": ["Our DFT code, r²SCAN+U single point with Bader charges (20 atoms, 100 k-points, spin-polarised): 35 s on 16 vCPUs (AMD EPYC)."]}}